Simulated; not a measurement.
{"formula": "CsF", "space_group": "Fm-3m", "property": "the bulk modulus, at the volume where the RPA's energy is least", "method": {"name": "the RPA on the bulk modulus, starting from the crystal as relaxed in r²SCAN", "program": "VASP 6.6.1; our DFT code", "by_quantity": ["bulk modulus: RPA"], "in_general": "Exact exchange plus correlation in the random-phase approximation (RPA), on r²SCAN's orbitals, at five volumes, without vibrations. The ground state's own method gives the curve's shape. Against measurements listed by Goldzak et al. (2022) and Levämäki et al. (2014), it missed on average by 2% for seven simple insulators, 4% for ten nonmagnetic transition metals and 7% for five soft metals. r²SCAN missed by 3, 8 and 6%. VASP gives the exchange and correlation energies, or our DFT code for a soft metal, and in a check the other repeats them. Our own scripts choose the cells, combine and extrapolate the runs, and fit the curve.", "caveats": ["The error is judged from the energies' scatter and their changes with the settings, and from the error of the volume, on which a modulus depends steeply. It leaves out the RPA's own error."]}, "notes": ["VASP calculated the energy by the RPA, with exact exchange, on r²SCAN's orbitals, at 22.24, 24.57, 27.16, 30.02 and 33.17 Å³ per atom.", "The error is judged from the energies' scatter and their changes with the settings, and from the error of the volume, on which a modulus depends steeply. It leaves out the RPA's own error. The calculations went as far as 125 k-points."], "structure": {"cell": {"a": 6.012}, "sites": [["Cs", "4a", 0, 0, 0], ["F", "4b", 0.5, 0.5, 0.5]], "relaxed_in": "r²SCAN", "starting_structure": "a measured one from the Crystallography Open Database"}, "values": {"bulk_modulus_by_the_RPA_in_GPa": 27}, "notes_on_the_results": {"notes": ["Bulk modulus by the RPA: 27 ± 2 GPa, at zero pressure and without vibrations. That is at 26.90 Å³ per atom, where its energy is least.", "From the same cells r²SCAN gives 26 GPa, at its own 27.16 Å³ per atom. The two methods' own moduli differ by no more than the error, so this doesn't settle which is the larger.", "At those volumes the RPA's energy lies 99, 21, 0, 22 and 80 meV per atom above the lowest of them, and r²SCAN's figures are 109, 24, 0, 20 and 71.", "r²SCAN's curve is scaled and tilted to fit the RPA's energies, which scatter about it by 1.8 meV per atom. The symmetry is kept, so nothing here tests whether the crystal is stable."], "on_the_method": {"uncertainty_of_the_calculation": {"bulk modulus": "1.9 GPa"}}}, "run_times": {"this_calculation": ["Our DFT code, r²SCAN relaxation in a fixed cell, 5 runs (2 atoms, 9×9×9 k-mesh, 1 step): 1 to 7 s each on 4 vCPUs, summing to 18 s."]}}